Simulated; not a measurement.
{"formula": "Rb2BeGeBr6", "space_group": "R3", "property": "relaxed structure and formation energy", "method": {"name": "r²SCAN+rVV10", "program": "dft"}, "notes": ["The hull is built from a list of measured and predicted phases of these elements, in the same method. Most of those were relaxed by a learned potential and then loosely by DFT, which in a few left the potential's cell as it was.", "A label such as Rb1 counts that element's sites, in the structure's order.", "The formation energy is relative to bcc Rb, hcp Be, diamond Ge and solid Br₂.", "Our list of phases has no other structure of this formula, so none was compared.", "The gap of a halide in r²SCAN+rVV10 is typically 25 to 35% too narrow, by our tests."], "caution": "Some of these results are doubtful; see the notes after them.", "structure": {"cell": {"a": 7.494, "c": 20.635}, "sites": [["Rb", "3a", 0, 0, 0], ["Rb", "3a", 0, 0, 0.4985], ["Be", "3a", 0, 0, 0.2042], ["Ge", "3a", 0, 0, 0.7478], ["Br", "9b", 0.1383, 0.8042, 0.3538], ["Br", "9b", 0.1486, 0.3496, 0.8619]], "relaxed_in": "r²SCAN+rVV10", "before_relaxation": {"source": "a calculated one from the Alexandria database", "space_group": "R3", "cell": {"a": 7.659, "c": 23.907}, "sites": [["Rb", "3a", 0, 0, 0], ["Rb", "3a", 0, 0, 0.4965], ["Be", "3a", 0, 0, 0.2215], ["Ge", "3a", 0, 0, 0.7715], ["Br", "9b", 0.1038, 0.758, 0.3852], ["Br", "9b", 0.1147, 0.3613, 0.8855]]}}, "values": {"formation_energy_eV_per_atom": -1.313, "energy_above_hull_meV_per_atom": 49, "cohesive_energy_eV_per_atom": 3.16, "band_gap_eV": 3.24, "gap_is_direct": false, "least_direct_gap_eV": 3.44, "density_g_per_cm3": 3.63, "volume_Å3_per_atom": 33.45, "magnetic_order": "none", "dimensions_of_bonding": 3, "is_polar": true, "nearest_neighbours_Å": {"Be–Br": 2.08, "Ge–Br": 2.5, "Rb–Br": 3.56}, "neighbours": {"Rb1": "9 Br (3 at 3.56, 3 at 3.65 and 3 at 3.98 Å) [3 more Br at 4.53 Å]", "Rb2": "9 Br (3 at 3.61, 3 at 3.70 and 3 at 3.99 Å) [3 more Br at 4.46 Å]", "Be": "3 Br at 2.08 Å [BeBr₃ trigonal plane]", "Ge": "6 Br (3 at 2.50 and 3 at 3.28 Å) [GeBr₃ trigonal pyramid]", "Br1": "1 Ge at 2.50 Å and 3 Rb (1 at 3.56, 1 at 3.70 and 1 at 3.98 Å)", "Br2": "1 Be at 2.08 Å, 1 Ge at 3.28 Å and 3 Rb (1 at 3.61, 1 at 3.65 and 1 at 3.99 Å)"}, "lowest_mixture_of_other_formulas": [{"formula": "RbGe2Br5", "space_group": "Ima2", "share_of_atoms": 0.4, "formation_energy_eV_per_atom": -0.959, "structure_is_by_analogy": true}, {"formula": "Rb2BeBr4", "space_group": "P2_1/c", "share_of_atoms": 0.35, "formation_energy_eV_per_atom": -1.699, "structure_is_by_analogy": true}, {"formula": "RbBeBr3", "space_group": "C2/m", "share_of_atoms": 0.25, "formation_energy_eV_per_atom": -1.536, "structure_is_from": "OQMD"}], "energy_above_that_mixture_meV_per_atom": 49}, "notes_on_the_results": {"notes": ["DFT reaches this structure both by itself and after a learned potential has taken the relaxation's first steps. No distortion of lower symmetry was looked for, except any that an order of spins or orbitals brings, so the crystal may be unstable against one.", "The crystal's relaxation moved far from the starting structure.", "Through its 3 Br, Be shares corners with 3 Ge. Through its 6 Br, Ge shares corners with 3 Be. That count leaves out Rb.", "No moments survive from a start with parallel spins.", "The band gap is indirect, from the zone-boundary point k = (0, 0.5, 1) to the zone-boundary point k = (0, 0, 1.5). The least direct gap lies at the zone-boundary point k = (0, 0, 1.5). Here k is in the reciprocal axes of the conventional cell."], "on_the_method": {"known_error": "On compounds with a large volume per atom in our tests, it missed measured formation enthalpies by 0.06 eV per atom and volumes by 1.7% on average. Its competing phases and elements may have used any of our builds. Put on one zero, their energies agreed within 0.13 meV per atom in nine of ten, but about one magnetic run in fifty ended in another state."}}, "run_times": {"relaxation_and_ground_state": ["The learned potential PET-MAD, first guess at the structure, which DFT may not use (10 atoms): 13 s on 4 vCPUs (AMD EPYC).", "r²SCAN+rVV10 single point, 3 runs (10 atoms): from 17 s (5×5×5 k-mesh) to 96 s (25 k-points, spin-polarised) on 4 vCPUs (Intel Xeon), summing to 2.2 min.", "r²SCAN+rVV10 relaxation, 3 runs (10 atoms): from 12 s (25 k-points, 2 steps) to 24 s (3×3×3 k-mesh, 8 steps) on 4 vCPUs (Intel Xeon), summing to 57 s.", "r²SCAN+rVV10 single point with band energies (10 atoms, 3×3×3 k-mesh, bands at 52 k-points): 11 s on 16 vCPUs (Intel Xeon).", "r²SCAN+rVV10 single point with band energies (10 atoms, 3×3×3 k-mesh, bands at 26 k-points): 25 s on 4 vCPUs (Intel Xeon).", "Together these used 18 vCPU-minutes."]}}